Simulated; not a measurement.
{"formula": "K4W2OCl10", "space_group": "I4/mmm", "property": "altermagnetism and spin splitting", "method": {"name": "r²SCAN+U+rVV10 (U = 3 eV on W)", "program": "dft", "known_error": "Its classing of a given order agreed with a second analysis for all 137 antiferromagnets in our tests, so it is as sure as the calculated order and structure."}, "notes": ["The values leave out spin–orbit coupling.", "The remaining notes are on the crystal's structure and ground state.", "The magnetic orders were compared without spin–orbit coupling, which is strong on W, and can change which is lowest.", "r²SCAN+U+rVV10 can choose the wrong magnetic order, or give one to a crystal that really has none."], "caution": "The crystal's structure or ground state is in some doubt; see the notes after the results.", "values": {"is_altermagnet": false, "largest_spin_moment_within_a_sphere_μB": 0.84}, "structure": {"cell": {"a": 7.071, "c": 17.477}, "sites": [["K", "4c", 0, 0.5, 0], ["K", "4d", 0, 0.5, 0.25], ["W", "4e", 0, 0, 0.1072], ["O", "2a", 0, 0, 0], ["Cl", "4e", 0, 0, 0.2453], ["Cl", "16m", 0.2429, 0.2429, 0.1127]], "relaxed_in": "r²SCAN+U+rVV10 (U = 3 eV on W)", "starting_structure": "a measured one from the Crystallography Open Database"}, "ground_state": {"method": "r²SCAN+U+rVV10", "program": "dft", "energy_above_hull_meV_per_atom": 0, "magnetic_order": "antiferromagnetic"}, "notes_on_the_results": {"notes": ["In the calculated order, spins are parallel out to 3.75 Å, and opposed in 3/4 of the W–W pairs at 7.07 Å and in all at 8.00 Å. The real crystal's pattern can be another.", "It isn't an altermagnet, since a translation takes one spin's atoms to the other's, which makes the two spins' bands the same at every k-point. None of the orders that were searched is one.", "The remaining notes are on the crystal's structure and ground state.", "The ground state's band edges weren't searched for again with spin–orbit coupling, so its gap with that may be too wide.", "The gap in r²SCAN+U+rVV10 may be too narrow, but a U on Mo or W can also open a gap in a crystal that is really a metal."]}}